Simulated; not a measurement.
{"property": "XPS core-level shifts at a defect", "host": "β-Ga₂O₃", "formula": "Ga2O3", "space_group": "C2/m", "defect": "Al on a site of Ga next to a vacancy of Ga", "symbol": "Al_Ga–v_Ga(-3)", "charge": -3, "series": ["Core-level shifts of Al in β-Ga₂O₃", "Core-level shifts of the host's atoms around a guest on a site of Ga next to a vacancy of Ga in β-Ga₂O₃"], "method": "Every value is calculated by DFT, and not measured, in the plane-wave PAW program VASP 6.6.1. The cell has 170 sites, on a lattice from r²SCAN in our DFT code, with one mean-value k-point, a cutoff of 410 eV, a finer grid for the density than usual and the PAW files Al_GW, Ga_d_GW and O. The start is the lowest state of this charge in an earlier search of many sites, shapes and spins, in r²SCAN and HSE06. Its relaxation is in the meta-GGA r²SCAN, as a closed shell. That state's bonds, charges and core levels are used to choose at most three atoms, within 5.5 Å of the defect. On that structure, r²SCAN, the screened hybrid HSE06 and the GGA PBEsol give each one's binding energy as the difference of two total energies (ΔSCF), without and with a whole core hole. Its electron leaves the cell, the valence electrons relax, and the atoms and the other core electrons are held. The hole has no spin, and there is no spin–orbit coupling. Such an energy holds a constant of the PAW file, so only its shift is given, from a reference in the same supercell. Our own code aligns each cell with the perfect one by its far atoms' core levels, and takes out the potential of a charged defect's images, as Kumagai and Oba's point charges (Phys. Rev. B 89, 195205) in the crystal's calculated static permittivity. Bader charges are from critic2, with the smooth valence density summed in the whole density's basins, so they can differ from all-electron ones. The warm-ups start from neutral atoms' density, which in a charged cell draws a harmless warning from VASP's mixer (BRMIX).", "definitions": "A positive shift is to a higher binding energy. It's that between two peaks of one sample, with one Fermi level, in the limit of few defects. A defect that moves the Fermi level also moves all the peaks together, which isn't counted. A charged defect's own potential is counted, with no screening by free carriers or by a nearby defect of the other sign. The initial-state part is from the Kohn–Sham core level in the ground state, and the screening part is the rest, which is negative where the electrons screen the hole better than at the reference. The final state is the one that an SCF with a closed shell reached, and there are no satellites, widths or intensities. Few atoms lie beside a dilute defect, so a shift doesn't show that its peak could be seen. A small v is a vacancy.", "lab_check": "This method missed its lab check, whose mark was a mean miss of 25%. On 36 shifts of a host's atom with one or two known bonds changed, r²SCAN's mean miss was 0.63 eV, or 56% of the measured shifts' mean size (59% in HSE06 and 52% in PBEsol). Of the 34 that were measured at 0.3 eV or more, it gave 33 the right sign and 1 almost no shift, but it gave the smaller shift of Si–H in silicon the wrong sign. All are lines of O, C, Si, Ge or As, so no metal's line was checked, and none was measured at a lone defect in a bulk crystal. They are of the same bond at a surface, at an interface or in a film, where its strain, screening and charge differ. Our shift was too large in 13 of the 14 where our defect was charged (mostly O–H), and too small in 15 of the 22 where it was neutral. On 6 shifts between two forms of a guest, mostly in heavily doped or implanted samples, r²SCAN's mean miss was 2.55 eV (89%), with every sign right. Most of that miss is from two shifts in SiO₂ between forms of opposite charge, which it made about 2.5 times too large.", "known_error": "In our tests in r²SCAN, a cell about twice as large moved 35 shifts at 16 charged defects by a mean 0.02 eV (1.5% of their mean size) and at most 0.08, and 12 shifts at 6 neutral ones by a mean 0.04 eV (6%) and at most 0.15, at a deep defect in silicon. A cutoff of 600 eV with harder PAW files for the light elements moved 20 shifts by a mean 0.01 eV (0.7%). Like atoms' core levels in the perfect cells differ by up to 0.04 eV, and mostly by under 0.01, so a shift of under 0.1 eV means little. Searching 61 defects again, with three times the random moves, found a lower state at 7 of their 183 stable charges (4%).", "notes": ["In our tests on a few gas molecules, the frozen core of this PAW file for Al put two Al 2p shifts a mean 0.15 eV (12%) off all-electron ΔSCF's in PySCF."], "lines": [{"line": "Al 2p", "atom": "Al1", "which": "the defect's own Al", "neighbours_in_r²SCAN": "6 O at 1.87 to 1.95 Å", "Bader_charge_in_r²SCAN_e": 2.52, "against": "the line of Al_Ga(0) in the same crystal", "shift_eV": {"r²SCAN": -1.91, "HSE06": -1.96, "PBEsol": -1.86}, "agreement_between_methods": "The three methods agree on the sign. They span 0.10 eV, or 5% of their mean size.", "parts_in_r²SCAN_eV": {"initial_state": -1.91, "screening": 0.0}, "alignment_and_images_included_in_r²SCAN_eV": -0.99, "reference_sites_in_r²SCAN": [{"neighbours": "6 O at 1.88 to 2.00 Å", "Bader_charge_e": 2.53}]}, {"line": "O 1s", "atom": "O7", "which": "the O whose bonds the defect changes most, or one of several such, which is on or near a site of its own, 1.8 Å from the nearest part of the defect", "neighbours_in_r²SCAN": "1 Al at 1.87 Å and 2 Ga at 1.91 Å", "Bader_charge_in_r²SCAN_e": -1.4, "against": "the line of O on the same kind of site in the perfect crystal", "shift_eV": {"r²SCAN": -1.87, "HSE06": -1.9, "PBEsol": -1.8}, "shift_from_the_mean_line_of_all_its_sites_eV": {"r²SCAN": -2.09, "HSE06": -2.13, "PBEsol": -2.02}, "agreement_between_methods": "The three methods agree on the sign. They span 0.10 eV, or 5% of their mean size.", "parts_in_r²SCAN_eV": {"initial_state": -2.05, "screening": 0.18}, "alignment_and_images_included_in_r²SCAN_eV": -0.98, "reference_sites_in_r²SCAN": [{"share": 0.33, "neighbours": "4 Ga at 1.87 to 2.08 Å", "Bader_charge_e": -1.31, "shift_from_the_mean_eV": 0.1}, {"share": 0.33, "neighbours": "3 Ga at 1.84 to 1.94 Å", "Bader_charge_e": -1.3, "shift_from_the_mean_eV": 0.12}, {"is_this_atom's": true, "share": 0.33, "neighbours": "3 Ga at 1.84 to 1.94 Å", "Bader_charge_e": -1.3, "shift_from_the_mean_eV": -0.22}]}, {"line": "O 1s", "atom": "O9", "which": "of the O at and around the defect, the one with the largest initial-state shift, which is on or near a site of its own, 2.0 Å from the nearest part of the defect", "neighbours_in_r²SCAN": "3 Ga at 1.89 to 1.94 Å", "Bader_charge_in_r²SCAN_e": -1.27, "against": "the line of O on the same kind of site in the perfect crystal", "shift_eV": {"r²SCAN": -2.17, "HSE06": -2.19, "PBEsol": -2.08}, "shift_from_the_mean_line_of_all_its_sites_eV": {"r²SCAN": -2.07, "HSE06": -2.09, "PBEsol": -1.97}, "agreement_between_methods": "The three methods agree on the sign. They span 0.11 eV, or 5% of their mean size.", "parts_in_r²SCAN_eV": {"initial_state": -2.26, "screening": 0.09}, "alignment_and_images_included_in_r²SCAN_eV": -0.93, "reference_sites_in_r²SCAN": [{"is_this_atom's": true, "share": 0.33, "neighbours": "4 Ga at 1.87 to 2.08 Å", "Bader_charge_e": -1.31, "shift_from_the_mean_eV": 0.1}, {"share": 0.33, "neighbours": "3 Ga at 1.84 to 1.94 Å", "Bader_charge_e": -1.3, "shift_from_the_mean_eV": 0.12}, {"share": 0.33, "neighbours": "3 Ga at 1.84 to 1.94 Å", "Bader_charge_e": -1.3, "shift_from_the_mean_eV": -0.22}]}], "structure_in_r²SCAN": {"shape": "One Al lies between the sites, with 6 O at 1.87 to 1.95 Å. A 4-fold site of Ga is empty, 1.81 Å from the Al. A 4-fold site of Ga is empty, 1.81 Å from the Al. The two empty sites are 3.62 Å apart. The empty site of Ga is of kind 1 of 2, which has 4 O at 1.84 to 1.87 Å in the perfect crystal. The empty site of Ga is of kind 1 of 2, which has 4 O at 1.84 to 1.87 Å in the perfect crystal.", "largest_force_eV_per_Å": 0.02, "nearest_and_most_shifted_atoms": {"columns": "atom, x, y and z (Å from the defect's middle), Bader charge (e), and initial-state shift (eV; Al 2p, Ga 2p and O 1s) from its own site in the perfect crystal, or for one of the defect's own atoms from its reference", "rows": ["Al1 0.000 0.000 0.000 +2.52 -1.91", "O2 -0.299 -1.401 1.316 -1.37 -1.90", "O3 0.299 1.401 -1.315 -1.37 -1.90", "O4 0.297 -1.406 -1.312 -1.37 -1.90", "O5 -0.296 1.406 1.312 -1.37 -1.90", "O6 -1.758 0.005 -0.642 -1.40 -2.05", "O7 1.758 -0.005 0.643 -1.40 -2.05", "O8 -2.814 -0.006 2.572 -1.27 -2.26", "O9 2.814 0.006 -2.572 -1.27 -2.26", "Ga10 1.541 1.502 1.790 +1.96 -1.18", "Ga11 -1.541 -1.502 -1.789 +1.96 -1.17", "Ga12 -1.536 1.508 -1.796 +1.96 -1.18", "Ga13 1.537 -1.511 1.794 +1.96 -1.18", "Ga14 1.381 2.838 -1.132 +1.91 -1.03", "Ga15 -1.379 -2.840 1.131 +1.90 -1.03", "Ga16 1.379 -2.844 -1.130 +1.90 -1.01"]}, "references": {"Al_Ga(0)": "One Al lies on a 6-fold site of Ga, with 6 O at 1.88 to 2.00 Å. The site of Ga that holds Al is of kind 2 of 2, which has 6 O at 1.94 to 2.07 Å in the perfect crystal."}, "primitive_cell_Å": ["0.0000 3.0398 0.0000", "-1.3888 0.0000 5.6410", "6.1283 -1.5199 0.0022"], "supercell_matrix": [[-2, -2, -1], [-4, 1, 0], [1, -1, -2]], "nearest_image_Å": 12.6}, "run_times": ["r²SCAN relaxation in VASP, with core levels and a triplet's single point, 2 runs (169 to 170 atoms): 2,228 to 2,788 s each on 16 vCPUs (AMD EPYC).", "r²SCAN relaxation of the perfect cell in VASP, with core levels (170 atoms): 1,010 s on 16 vCPUs (AMD EPYC).", "r²SCAN single point in VASP, and its Bader charges in critic2, 3 runs (169 to 170 atoms): 614 to 927 s each on 16 vCPUs (AMD EPYC).", "r²SCAN single points without a core hole and with each, in VASP, from a semilocal warm-up, 3 runs (169 to 170 atoms): 685 to 2,188 s each on 16 vCPUs (AMD EPYC).", "HSE06 single point without a core hole, in VASP, from a semilocal warm-up, 3 runs (169 to 170 atoms): 2,395 to 3,447 s each on 16 vCPUs (AMD EPYC, Intel Xeon).", "HSE06 single point with a core hole, in VASP, from a semilocal warm-up, 7 runs (169 to 170 atoms): 2,262 to 4,744 s each on 16 vCPUs (AMD EPYC, Intel Xeon).", "PBEsol single points without a core hole and with each, in VASP, from a semilocal warm-up, 3 runs (169 to 170 atoms): 481 to 1,540 s each on 16 vCPUs (AMD EPYC).", "PBEsol single point without a core hole, in VASP, from a semilocal warm-up (170 atoms): 371 s on 16 vCPUs (AMD EPYC)."]}